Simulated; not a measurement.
{"formula": "Sr2USe4", "space_group": "Pbam", "property": "refractive index and optical absorption", "method": {"name": "r²SCAN+rVV10 by independent particles, moved to HSE06's gap, without excitons, local fields, phonons or spin–orbit coupling", "program": "dft", "known_error": "We have no test on magnets, and in our tests on 54 other crystals with direct gaps over 1.2 eV, it missed the refractive index measured below the gap by 3% on average."}, "notes": ["Spin–orbit coupling, which is left out, splits a partly filled f shell, and may change the gap and this spectrum markedly.", "The onsets share the error of HSE06's gap. We have no test on such magnets, and in our tests on four magnetic dioxides of actinides HSE06 missed the measured gap by 0.3 eV on average.", "Coordinates of k are in the reciprocal axes of the conventional cell.", "The remaining notes are on the crystal's structure and ground state.", "A partly filled 5f shell has several states in r²SCAN, and a calculation can end in one that is up to 0.1 eV per atom above the lowest, with another gap and another ranking of the magnetic orders.", "The ground state's moments on uranium are the spins alone, without the orbital moments that spin–orbit coupling brings. The real moments on uranium, and their order, may be quite different, or they may vanish.", "r²SCAN puts the filled 5f levels of uranium too high and the empty ones too low, so the real gap may be much wider than r²SCAN's.", "With spin–orbit coupling a gap in r²SCAN+rVV10 is usually too narrow, so it needn't be nearer the real one than the gap without.", "r²SCAN+rVV10 can choose the wrong magnetic order, or give one to a crystal that really has none."], "caution": "Some of these results are doubtful; see the notes after them.", "structure": {"cell": {"a": 7.658, "b": 12.487, "c": 4.388}, "sites": [["Sr", "4g", 0.088, 0.3169, 0], ["U", "2b", 0, 0, 0.5], ["Se", "4g", 0.2345, 0.0488, 0], ["Se", "4h", 0.1319, 0.7928, 0.5]], "relaxed_in": "r²SCAN+rVV10", "starting_structure": "a calculated one from the Alexandria database"}, "values": {"refractive_index_at_long_wavelengths": 2.28, "electronic_permittivity": 5.18, "refractive_index_at_589_nm": 2.39, "refractive_index_at_589_nm_by_polarisation": {"along a": 2.34, "along b": 2.37, "along c": 2.46}, "birefringence_at_long_wavelengths": 0.071, "birefringence_at_589_nm": 0.114, "abbe_number": null, "onset_of_direct_absorption_at_1_per_μm_eV": 2.79, "onset_above_band_gap_eV": 0.41, "onset_of_direct_absorption_at_10_per_μm_eV": 3.34, "direct_absorption_at_589_nm_per_μm": 0, "efficiency_of_an_ideal_solar_cell_0.5_μm_thick_by_direct_absorption_percent": 5.9}, "ground_state": {"method": "r²SCAN+rVV10", "program": "dft", "energy_above_hull_meV_per_atom": 19, "magnetic_order": "antiferromagnetic", "kind_of_order_is_decided_in_this_method": false}, "notes_on_the_results": {"notes": ["Every transition is moved up by 1.69 eV, which makes the least direct gap 2.57 eV, as in HSE06. The band gap in HSE06 is 2.38 eV, and without phonons nothing is absorbed between the two.", "The transition across r²SCAN+rVV10's least direct gap, at the zone-boundary point k = (0.5, 0, 0.5), is forbidden or nearly so: its Kane energy 2|p|²/m is under 0.01 eV. No transition at that point up to 3.0 eV higher has a mean Kane energy of 1 eV.", "Some polarisation reaches 1 per μm at 2.72 eV, and at 3.55 eV all of them do, a spread of 0.83 eV. By axis, it is first reached at 2.88 eV along a, 3.54 eV along b and 2.72 eV along c. In between, the strongest absorption falls back to 0.68 per μm, at 3.10 eV.", "Up to 10 eV, the mean ε₂, smoothed by 0.1 eV, has peaks of 1.8 at 3.4 eV, 6.6 at 6.4 eV and 6.8 at 8.7 eV.", "The mean index rises by 0.1095 from 656 to 486 nm, for an Abbe number of 12.7, which doesn't count, since the crystal absorbs at or near those wavelengths.", "Sunlight (AM1.5G) offers 7.8 mA/cm² above the band gap of 2.38 eV, of which a film 500 nm thick on a mirror, with no reflection at its front, absorbs 3.1 by direct transitions. With only the radiative loss of a perfect absorber with that gap, a film's efficiency would be 5.9%. That is as uncertain as the absorption near the edge.", "The shift exceeds the gap that it corrects, so the strength of the absorption near the edge is uncertain. Where that absorption is strong, the index is uncertain too, even at long wavelengths. In a magnet one shift for all transitions is crude, and those within an ion's own shell, which colour many such crystals, are missing. With uranium, spin–orbit coupling could lower the edge by anything from almost nothing to about 1.2 eV, and no value from this spectrum is corrected for that. If p, d or f levels of uranium form a band edge, spin–orbit coupling mixes them, which can brighten a weak or forbidden transition, though not one that parity forbids, and can shrink the spread between polarisations. r²SCAN+rVV10 misplaces the f levels of uranium, so the transitions from or to them are unreliable.", "The remaining notes are on the crystal's structure and ground state.", "The magnetic order is undecided, since the lowest states are too close to rank with confidence.", "The gap depends on the order: in r²SCAN+rVV10 and on the same k-points, another state, with a net moment of 2.0 μB per formula unit, has a gap that is 0.08 eV narrower."]}, "run_times": {"this_property": ["HSE06 single point with band energies (14 atoms, 30 k-points, bands at 6 k-points, spin-polarised): 21 min on 16 vCPUs (Intel Xeon).", "HSE06 single point with band energies (14 atoms, 30 k-points, bands at 6 k-points, spin-polarised): 25 min on 32 vCPUs (Intel Xeon).", "PBEsol+U single point, 2 runs (14 atoms, 6 k-points, spin-polarised): 27 s to 1.7 min each on 4 vCPUs (Intel Xeon).", "PBEsol+U search for the lowest filling of the orbitals (14 atoms, 6 k-points, spin-polarised, light settings): 9.8 min on 4 vCPUs (Intel Xeon).", "r²SCAN+rVV10 single point with independent-particle optics, 2 runs (14 atoms, 135 k-points, spin-polarised): 11 min (1 k-point for the optics, 67 empty bands) and 27 min (118 empty bands, k·p interpolation between the k-points) on 16 vCPUs (Intel Xeon).", "Together these used 30 vCPU-hours."]}}